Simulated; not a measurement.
{"formula": "K2Ba3Cu2Sb2S10", "space_group": "C2/m", "property": "Mössbauer parameters", "of": {"nucleus": "121Sb"}, "method": {"name": "r²SCAN+rVV10", "program": "dft", "known_error": "In our tests its isomer shifts missed 16 measured ones by 0.5 mm/s on average, and its quadrupole couplings missed 83 measured ones of various elements, three of them Sb's, by 10% in the median."}, "notes": ["The parameters are for atoms at rest. Velocities are for the γ ray of 37.13 keV. The coupling is eQVzz, for the ground level's tabulated quadrupole moment Q of −543 mb (Stone, IAEA, INDC(NDS)-0833, 2021).", "The isomer shift is against InSb, from the density at the nucleus by a straight line that is fitted to the measured shifts of 16 sites. In our tests that line put InSb itself at +0.47 mm/s, and not at zero. How well it ranks similar crystals hasn't been tested.", "Spin–orbit coupling is left out, which can move the gradients at and beside Sb. In our tests it moved some heavy elements' by next to nothing, and Bi's in Bi₂Se₃ by over half.", "The remaining notes are on the crystal's structure and ground state.", "r²SCAN+rVV10 puts Cu's and Ag's filled d levels too high, so such a compound's gap is typically 0.6 to 1.1 eV too narrow, and can close."], "structure": {"cell": {"a": 15.725, "b": 7.275, "c": 9.195, "beta": 115.26}, "sites": [["K", "4i", 0.2901, 0, 0.0646], ["Ba", "2a", 0, 0, 0], ["Ba", "4i", 0.1668, 0, 0.5083], ["Cu", "4h", 0, 0.2943, 0.5], ["Sb", "4i", 0.4319, 0, 0.7851], ["S", "4i", 0.381, 0, 0.4943], ["S", "8j", 0.066, 0.148, 0.7383], ["S", "8j", 0.172, 0.2542, 0.214]], "relaxed_in": "r²SCAN+rVV10", "starting_structure": "a calculated one from the Open Quantum Materials Database"}, "values": {"sites": {"Sb": {"isomer_shift_mm_per_s": -2.41, "quadrupole_coupling_mm_per_s": 11.74, "Vzz_1e21_V_per_m2": -26.8, "asymmetry": 0.07, "Vzz_axis": "at 58° to its shortest bond (to S)"}}}, "ground_state": {"method": "r²SCAN+rVV10", "program": "dft", "energy_above_hull_meV_per_atom": 4, "magnetic_order": "none"}, "notes_on_the_results": {"notes": ["By Löwdin's projections, Sb's valence shell holds 1.68 s and 2.60 p electrons, of which the p orbital along the axis of Vzz holds 1.07 electrons, and the two across it 0.77 each on average. These counts move charge from anions to cations, so they compare only between sites with like neighbours, and to about 0.03 electron. In our tests such counts followed large changes of a gradient, but not always those of about 10%. In a few test crystals an s electron was worth about −19 mm/s of shift, and a p electron +1."]}, "run_times": {"this_property": ["r²SCAN+rVV10 single point with electric field gradients (19 atoms, 100 k-points): 17 s on 16 vCPUs (AMD EPYC).", "r²SCAN+rVV10 single point (19 atoms, 100 k-points): 25 s on 16 vCPUs (AMD EPYC).", "Together these used 11 vCPU-minutes."]}}